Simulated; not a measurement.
{"material": "P6₃/mmc AuSn(10-11) on Im-3m Nb(100)", "family": "joints between two conductors", "design": {"substrate": "Nb", "film": "AuSn", "fit": 1}, "method": "One abrupt interface between two stoichiometric slabs in vacuum, at 0 K, with the film strained to the substrate. Indices are on the axes of each space group's standard setting. Each crystal was relaxed beforehand in r²SCAN+rVV10 in VASP. The learned potential PET-MAD ranked its faces and endings, and with D3 chose the arrangement, and but for magnetic metals and some other magnets set the film's thinning and inner displacements and each slab's far face, which DFT holds as they are. r²SCAN+rVV10 in our DFT code (PAW, 480 eV, dipole correction) relaxed up to 6 Å on each side of the interface, and the same atoms of each slab alone, for up to three pairs of endings. The values are those of the pair with the highest work of separation less the cost of its two cuts, which is the potential's. That pair's bare film is then compared, by its shape, with a table, made once beforehand, of the substrates that this library's calculations relaxed for the same cut of its face. Here the most like of them lies clearly above the lowest in a cell that tiles this one, of those with no more paired anions. So the film is also started from that lowest slab, strained to fit, and relaxed and run in the same way as the search's. It ends 0.10 J/m² lower, so the work of separation, the film's bare levels and the contact potential are that film's.", "check_against_measurements": {"summary": "The works were compared with published values for 30 pairs. The 6 pairs of solid elements, whose values rest on estimated surface energies, were 0.27 J/m² off (root mean square), but the 24 of a metal on a carbide, nitride or boride, mostly measured as liquid drops and then raised by 28% (the median by which the solid metals' calculated surface energies exceed their liquids' measured surface tensions), were 1.3 J/m² too high on average, and their differences hardly beat predicting none (1.15 against 1.26 J/m²). The work functions of 41 faces, nearly all of elements, were 0.31 eV off, and 0.11 eV too low on average. Works between other compounds, and the distance, are unchecked. About a fifth of the library was added after this comparison: most of its magnets, ordered alloys and semimetals, every crystal of over 24 atoms, and those with Pr, Nd or a noble gas.", "properties": {"work of separation": {"bar": "missed, with an error in a change of 1.18 J/m², against a bar of 0.45 and 1.44 for predicting no change", "least_change_taken_as_resolved": "1.45 J/m²"}, "contact potential": {"bar": "missed, with an error in a change of 0.41 eV, against a bar of 0.30 and 0.82 for predicting no change", "least_change_taken_as_resolved": "0.45 eV"}}}, "warnings": ["Nothing tests how far the two crystals would react in time, or whether this interface could be grown. Other faces, endings or oxygen contents can give very different values."], "caution": "Some of these results are doubtful; see the notes after them.", "substrate": {"formula": "Nb", "space_group": "Im-3m", "lattice_lengths_A": [3.294, 3.294, 3.294], "face": "(100)", "cells_in_the_ending": 1, "outer_planes_before_relaxing": "Nb, Nb at 1.6 Å", "bare_work_function_eV": 3.65}, "film": {"formula": "AuSn", "space_group": "P6_3/mmc", "lattice_lengths_A": [4.334, 4.334, 5.586], "face": "(10-11)", "cells_in_the_ending": 1, "outer_planes_before_relaxing": "Au, AuSn at 1.4 Å, Sn at 1.8 Å", "on_the_relaxed_bare_face": "each element's outermost atom lies at a depth of 0.0 Å for Sn and 0.7 Å for Au", "note": "The lattice lengths are the unstrained crystal's, and the bare levels the strained film's.", "bare_work_function_eV": 4.34}, "fit": "3 cells of AuSn(10-11) on 8 of Nb(100), with [01-1-1] along [01-1], in 86.8 Å² and 104 atoms; the film is strained by +1.3% and −2.1% in the plane and +0.7% along its normal", "values": {"work_of_separation_J_per_m2": 3.32, "shortest_distance_across_A": 2.75, "contact_potential_eV": 0.69}, "standard_errors": {}, "definitions": {"work_of_separation_J_per_m2": "The energy to part the interface into two relaxed slabs, with the film still strained.", "shortest_distance_across_A": "The shortest distance between an atom of the substrate and one of the film.", "contact_potential_eV": "The film's work function less the substrate's, on the bare faces that join."}, "search": ["the learned potential PET-MAD, with D3's dispersion, relaxed 32 placings of 2 pairs of endings, and has a work of separation of 3.55 J/m² for this one, against its own bare slabs", "AuSn ends, before relaxing and in one cell of its face, in Au, AuSn at 1.4 Å, Sn at 1.8 Å"], "other_endings": ["with AuSn ending in AuSn, Sn at 0.5 Å, Au at 1.8 Å, the search's own cells rank 0.28 J/m² behind in the same DFT, and that pair was taken no further"], "bonding": "shortest distance across 2.75 Å (Au–Nb, the film's atom first); contacts within 1.17 times their covalent radii and 0.7 Å of both atoms' shortest: Au–Nb 36.9 per nm² at 2.75–3.42 Å, Sn–Nb 16.1 per nm² at 2.92–3.44 Å", "structure": {"cell_A": [[6.588, 6.588, 0.0], [-6.588, 6.588, 0.0], [0.0, 0.0, 35.84]], "symbols": "Nb Nb Nb Nb Nb Nb Nb Nb Nb Nb Nb Nb Nb Nb Nb Nb Nb Nb Nb Nb Nb Nb Nb Nb Nb Nb Nb Nb Nb Nb Nb Nb Nb Nb Nb Nb Nb Nb Nb Nb Nb Nb Nb Nb Nb Nb Nb Nb Nb Nb Nb Nb Nb Nb Nb Nb Sn Au Sn Au Sn Au Sn Au Sn Au Sn Au Sn Au Sn Au Sn Au Sn Au Sn Au Sn Au Sn Au Sn Au Sn Au Sn Au Sn Au Sn Au Sn Au Sn Au Sn Au Sn Au Sn Au Sn Au", "substrate_atoms": 56, "positions_from_the_learned_potential_A": [[-0.0, 3.29, 6.93], [-1.65, 4.94, 8.39], [-3.29, 3.29, 10.05], [-1.65, 4.94, 11.72], [-3.29, 3.3, 13.34], [-1.62, 4.97, 15.0], [-3.24, 3.28, 16.43], [-0.0, 6.58, 6.93], [-1.65, 8.23, 8.39], [-3.29, 6.59, 10.05], [-1.65, 8.24, 11.72], [-3.3, 6.6, 13.37], [-1.65, 8.25, 15.02], [-3.32, 6.62, 16.54], [-3.3, 6.58, 6.93], [-4.94, 8.23, 8.39], [0.0, 0.0, 10.05], [1.65, 1.65, 11.72], [-6.58, 6.59, 13.37], [1.65, 1.66, 15.01], [-6.55, 6.58, 16.62], [-3.3, 9.88, 6.93], [1.65, 4.94, 8.39], [0.0, 3.29, 10.05], [1.65, 4.94, 11.72], [0.01, 3.3, 13.37], [1.64, 4.96, 15.01], [0.04, 3.33, 16.62], [3.29, 6.58, 6.93], [1.65, 8.23, 8.39], [0.0, 6.59, 10.05], [1.65, 8.24, 11.72], [-0.0, 6.59, 13.38], [1.61, 8.24, 15.04], [-0.04, 6.61, 16.63], [3.29, 9.88, 6.93], [1.65, 11.53, 8.39], [0.0, 9.88, 10.05], [1.65, 11.53, 11.72], [-0.0, 9.89, 13.38], [1.64, 11.54, 15.01], [-0.04, 9.91, 16.61], [-0.0, 9.88, 6.93], [-1.65, 11.53, 8.39], [3.29, 3.29, 10.05], [4.94, 4.94, 11.72], [3.29, 3.29, 13.36], [-1.63, 11.52, 15.0], [3.26, 3.3, 16.54], [-0.0, 13.17, 6.93], [4.94, 8.23, 8.39], [3.29, 6.59, 10.05], [-1.65, 1.65, 11.72], [3.29, 6.59, 13.34], [-1.59, 1.65, 15.02], [3.34, 6.63, 16.45], [2.22, 8.26, 28.91], [0.35, 6.05, 28.6], [-1.23, 8.25, 28.55], [2.91, 6.06, 27.21], [0.47, 6.07, 25.77], [-1.33, 8.26, 25.61], [-3.14, 6.06, 25.44], [1.0, 8.27, 24.03], [-1.2, 8.26, 22.32], [3.39, 8.27, 22.56], [1.59, 6.07, 22.26], [0.08, 6.84, 20.05], [4.89, 8.26, 18.39], [1.81, 5.12, 18.14], [1.76, 8.27, 18.26], [4.82, 5.02, 18.15], [-4.37, 6.06, 28.91], [0.35, 10.45, 28.6], [5.36, 6.05, 28.55], [-3.68, 3.87, 27.21], [0.47, 10.46, 25.77], [5.26, 6.07, 25.61], [3.45, 3.87, 25.44], [-5.59, 6.07, 24.03], [5.07, 6.01, 22.75], [-3.1, 6.16, 22.54], [1.58, 10.46, 22.26], [0.06, 9.72, 20.05], [-3.23, 6.46, 19.87], [-4.76, 4.79, 18.13], [0.08, 12.52, 19.96], [-1.76, 4.88, 18.14], [2.22, 3.87, 28.91], [0.35, 1.66, 28.6], [-1.23, 3.86, 28.55], [-3.68, 8.26, 27.21], [0.47, 1.68, 25.77], [-1.33, 3.87, 25.61], [3.45, 8.26, 25.44], [1.0, 3.87, 24.03], [-1.53, 3.93, 22.76], [3.5, 3.78, 22.55], [1.58, 1.68, 22.38], [-0.89, 1.67, 21.05], [3.33, 3.45, 19.88], [1.64, 1.66, 18.26], [0.06, 4.05, 20.01], [-1.72, 8.26, 18.24]], "relaxed_positions_A": [[-0.0, 3.29, 6.93], [-1.65, 4.94, 8.39], [-3.29, 3.29, 10.05], [-1.65, 4.94, 11.72], [-3.3, 3.3, 13.34], [-1.63, 4.97, 14.99], [-3.23, 3.33, 16.47], [-0.0, 6.58, 6.93], [-1.65, 8.23, 8.39], [-3.29, 6.59, 10.05], [-1.65, 8.24, 11.72], [-3.29, 6.59, 13.36], [-1.65, 8.24, 15.0], [-3.34, 6.65, 16.56], [-3.3, 6.58, 6.93], [-4.94, 8.23, 8.39], [0.0, 0.0, 10.05], [1.65, 1.65, 11.72], [-6.59, 6.59, 13.36], [1.65, 1.65, 14.98], [-6.51, 6.6, 16.64], [-3.3, 9.88, 6.93], [1.65, 4.94, 8.39], [0.0, 3.29, 10.05], [1.65, 4.94, 11.72], [0.0, 3.29, 13.36], [1.64, 4.96, 14.99], [0.09, 3.31, 16.64], [3.29, 6.58, 6.93], [1.65, 8.23, 8.39], [0.0, 6.59, 10.05], [1.65, 8.24, 11.72], [-0.0, 6.59, 13.38], [1.63, 8.24, 15.03], [-0.04, 6.63, 16.63], [3.29, 9.88, 6.93], [1.65, 11.53, 8.39], [0.0, 9.88, 10.05], [1.65, 11.53, 11.72], [-0.01, 9.88, 13.37], [1.64, 11.53, 14.99], [-0.04, 9.88, 16.63], [-0.0, 9.88, 6.93], [-1.65, 11.53, 8.39], [3.29, 3.29, 10.05], [4.94, 4.94, 11.72], [3.29, 3.3, 13.36], [-1.63, 11.52, 14.99], [3.24, 3.27, 16.56], [-0.0, 13.17, 6.93], [4.94, 8.23, 8.39], [3.29, 6.59, 10.05], [-1.65, 1.65, 11.72], [3.29, 6.59, 13.34], [-1.61, 1.65, 15.0], [3.36, 6.59, 16.47], [2.22, 8.25, 28.99], [0.35, 6.05, 28.68], [-1.22, 8.24, 28.63], [2.92, 6.05, 27.29], [0.48, 6.06, 25.86], [-1.32, 8.26, 25.69], [-3.14, 6.06, 25.52], [1.01, 8.26, 24.11], [-1.16, 8.26, 22.33], [3.4, 8.26, 22.65], [1.55, 6.08, 22.32], [0.09, 6.83, 20.04], [4.95, 8.26, 18.34], [1.79, 5.1, 18.16], [1.78, 8.26, 18.27], [4.85, 4.96, 18.13], [-4.36, 6.05, 28.99], [0.35, 10.44, 28.68], [5.37, 6.05, 28.63], [-3.67, 3.86, 27.29], [0.48, 10.45, 25.86], [5.27, 6.06, 25.69], [3.45, 3.86, 25.52], [-5.58, 6.06, 24.11], [5.08, 5.98, 22.8], [-3.11, 6.17, 22.63], [1.55, 10.43, 22.31], [0.09, 9.71, 20.03], [-3.2, 6.39, 19.94], [-4.79, 4.83, 18.17], [0.01, 12.53, 19.98], [-1.73, 4.95, 18.13], [2.22, 3.86, 28.99], [0.35, 1.66, 28.68], [-1.22, 3.85, 28.63], [-3.67, 8.25, 27.29], [0.48, 1.67, 25.86], [-1.32, 3.86, 25.69], [3.45, 8.25, 25.52], [1.01, 3.87, 24.11], [-1.52, 3.94, 22.81], [3.48, 3.76, 22.63], [1.55, 1.67, 22.42], [-0.91, 1.67, 21.09], [3.37, 3.53, 19.94], [1.72, 1.66, 18.37], [0.01, 4.01, 20.0], [-1.74, 8.26, 18.27]], "largest_force_eV_per_A": 0.043}, "notes_on_the_results": {"warnings": ["The joined cell has rearranged, moving an atom of Sn in AuSn by 2.5 Å, and another search could end elsewhere.", "Alone, the slab of AuSn has rearranged, moving an atom of Sn by 2.9 Å. Its bare levels are that slab's, and the work is measured against it.", "The joined cell is the search's own, and wasn't started again from the lower bare film, so it may not be the lowest. A lower one would have a higher work, and could have another line-up and dipole.", "The comparison with measurements had each search's own bare slabs and joined cell, so it doesn't test a work that is found this way."]}, "run_times": ["structure search with the learned potential PET-MAD and D3 (104 atoms): 173 s on 16 vCPUs (Intel Xeon).", "r²SCAN+rVV10 relaxation of a slab in our DFT code, 5 runs (48 to 104 atoms): 25 to 213 s each on 16 vCPUs (AMD EPYC, Intel Xeon).", "r²SCAN+rVV10 single point of a slab in our DFT code, 5 runs (48 to 104 atoms): 20 to 256 s each on 16 vCPUs (AMD EPYC).", "r²SCAN+rVV10 relaxation of the film that starts from the table's slab in our DFT code (48 atoms): 66 s on 16 vCPUs (Intel Xeon).", "r²SCAN+rVV10 single point of the film that starts from the table's slab in our DFT code (48 atoms): 89 s on 16 vCPUs (Intel Xeon)."]}